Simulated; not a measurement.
{"material": "amorphous Ta₀.₈Si₀.₂O₂.₄ on Ga₂AsSb", "family": "amorphous insulators on silicon, germanium and other cubic channels", "design": {"channel": "Ga2AsSb", "host": "Ta", "guest": "Si", "share": 0.2, "nitrogen": 0}, "what": "one periodic stack of amorphous Ta₀.₈Si₀.₂O₂.₄ and Ga₂AsSb(001), with two interfaces", "formula": "Ga48Ta32As20O108Sb20Si8", "method": "A stack is periodic, with two abrupt interfaces on Ga₂AsSb(001), and has no native oxide, interlayer, hydrogen or fixed charge. Both of the channel's faces end in Ga. The insulator has just enough extra anions to take the electrons of the faces' cut bonds. The channel is an unstrained, ordered cell of eight atoms, and not a random alloy. The insulator was melted and quenched between the faces by the learned potential PET-MAD, with every mass set to 25 u, under restraints that keep the channel whole, its back bonds free of anions, the anions apart and the film unpolarised. Then r²SCAN relaxed it for up to about eight steps at one k-point, with the channel's inner planes held, and lined up the two sides by the potentials at their atoms. The insulator's edges are medians over 6 cells of the glass alone, which PET-MAD quenched and r²SCAN relaxed. They are from PBE0 with 1/ε∞ of exact exchange, in one snapshot of PET-MAD's zero-point and 300 K vibrations. The channel's edges are HSE06's at r²SCAN's lattice, with the valence edge raised as spin–orbit coupling raises r²SCAN's. The code is our DFT code, but for the channel's lattice and spin–orbit shift and the glass's ε∞, which are VASP's.", "check_against_measurements": {"summary": "This method failed its check, against internal photoemission from one group on 12 channels and photoemission from seven groups on silicon. Between channels, a change in the insulator's conduction edge over the channel's valence edge was 0.68 eV off (root mean square), where 0.5 was allowed and predicting no change gives 0.70. A change of insulator was 0.69 eV off for electrons, against 0.64, and 0.87 for holes, against 0.92. Without silica, both were about twice as far off as predicting no change. Against internal photoemission, the conduction edges of insulators other than silica lay 0.5 eV too low on silicon, on average, and 0.5 eV too high on germanium. Barriers for holes were 0.7 eV too high on average, and Al₂O₃'s and HfO₂'s on silicon 0.9 to 2.3 eV too high. Nine of the alloy channels weren't compared, SiGe among them. The channel's gap, which the barrier for electrons subtracts, is unchecked, as are the density, the permittivity and the bonds.", "properties": {}}, "caveats": ["The potential feels no long-range field, and it sets where the ions near the interface end up, and so the interface's dipole. Melting eight pairs again in r²SCAN moved their mean barriers by up to 0.7 eV, and the standard errors leave that out.", "A stack has a gap if r²SCAN gives it over 0.3 eV at its one k-point. The others are averaged in, and the mean is unsound if they are the majority.", "By our own rule, a cell is partly crystallised if its cations' strongest Bragg peak is over half a perfect crystal's. Glassy ones have 0.15 to 0.4 of it, and some lie between.", "The hybrid's gaps of these glasses can miss those of real films by about 2 eV either way. Silica's is 9.9 eV against a measured 8.9 (Afanas'ev and Stesmans, 2000)."], "this_stack": {"electron_barrier_ev": 1.298, "hole_barrier_ev": 4.351, "r2scan_gap_at_one_k_point_ev": 1.059}, "mean_of_all_stacks": {"electron_barrier_ev": 1.626, "hole_barrier_ev": 4.023, "percent_with_a_gap": 100.0}, "partly_crystallised": false, "strongest_bragg_peak_of_the_cations": 0.208, "mean_atom_of_the_channel_faces": {"bonds_to_insulator_anions": 2.125, "bonds_to_insulator_cations": 0.0, "bonds_along_the_face": 0.0, "share_with_under_four_bonds": 0.062}, "largest_force_left_ev_angstrom": 0.094, "quench_ps": 13.8, "structure_from_learned_potential": {"lattice_angstrom": [[11.814, 0.0, 0.0], [0.0, 11.814, 0.0], [0.0, 0.0, 33.432]], "sites_fractional": [["Ga", 0.9981, 0.9615, 0.4354], ["Ga", 0.2473, 0.2742, 0.4277], ["Ga", 0.0346, 0.5082, 0.4372], ["Ga", 0.2785, 0.694, 0.4731], ["Ga", 0.5315, 0.0277, 0.4462], ["Ga", 0.7119, 0.2406, 0.4458], ["Ga", 0.4921, 0.4984, 0.4576], ["Ga", 0.7687, 0.8091, 0.4511], ["As", 0.122, 0.3822, 0.3876], ["Sb", 0.3729, 0.1162, 0.3985], ["As", 0.1398, 0.8617, 0.3958], ["Sb", 0.3846, 0.6369, 0.4058], ["As", 0.6121, 0.3751, 0.4017], ["Sb", 0.8744, 0.1274, 0.4031], ["As", 0.6312, 0.8861, 0.4009], ["Sb", 0.871, 0.6306, 0.4019], ["Ga", 0.0021, 0.2417, 0.3524], ["Ga", 0.2332, 0.9957, 0.3529], ["Ga", 0.0079, 0.7484, 0.3548], ["Ga", 0.2518, 0.5133, 0.3532], ["Ga", 0.5076, 0.2497, 0.3551], ["Ga", 0.7474, 0.0069, 0.3545], ["Ga", 0.5154, 0.7557, 0.3562], ["Ga", 0.741, 0.4978, 0.3575], ["As", 0.125, 0.125, 0.3092], ["Sb", 0.375, 0.375, 0.3092], ["As", 0.125, 0.625, 0.3092], ["Sb", 0.375, 0.875, 0.3092], ["As", 0.625, 0.125, 0.3092], ["Sb", 0.875, 0.375, 0.3092], ["As", 0.625, 0.625, 0.3092], ["Sb", 0.875, 0.875, 0.3092], ["Ga", 0.0087, 0.0, 0.265], ["Ga", 0.2413, 0.25, 0.265], ["Ga", 0.0087, 0.5, 0.265], ["Ga", 0.2413, 0.75, 0.265], ["Ga", 0.5087, 0.0, 0.265], ["Ga", 0.7413, 0.25, 0.265], ["Ga", 0.5087, 0.5, 0.265], ["Ga", 0.7413, 0.75, 0.265], ["As", 0.125, 0.375, 0.2209], ["Sb", 0.375, 0.125, 0.2209], ["As", 0.125, 0.875, 0.2209], ["Sb", 0.375, 0.625, 0.2209], ["As", 0.625, 0.375, 0.2209], ["Sb", 0.875, 0.125, 0.2209], ["As", 0.625, 0.875, 0.2209], ["Sb", 0.875, 0.625, 0.2209], ["Ga", 0.0087, 0.25, 0.1767], ["Ga", 0.2413, 0.0, 0.1767], ["Ga", 0.0087, 0.75, 0.1767], ["Ga", 0.2413, 0.5, 0.1767], ["Ga", 0.5087, 0.25, 0.1767], ["Ga", 0.7413, 0.0, 0.1767], ["Ga", 0.5087, 0.75, 0.1767], ["Ga", 0.7413, 0.5, 0.1767], ["As", 0.125, 0.125, 0.1325], ["Sb", 0.375, 0.375, 0.1325], ["As", 0.125, 0.625, 0.1325], ["Sb", 0.375, 0.875, 0.1325], ["As", 0.625, 0.125, 0.1325], ["Sb", 0.875, 0.375, 0.1325], ["As", 0.625, 0.625, 0.1325], ["Sb", 0.875, 0.875, 0.1325], ["Ga", 0.0072, 0.0018, 0.0889], ["Ga", 0.2337, 0.259, 0.0872], ["Ga", 0.0012, 0.5091, 0.0879], ["Ga", 0.2516, 0.7398, 0.0893], ["Ga", 0.5082, 0.9961, 0.0878], ["Ga", 0.7472, 0.2429, 0.0904], ["Ga", 0.5133, 0.4909, 0.0873], ["Ga", 0.7482, 0.7448, 0.0874], ["As", 0.1143, 0.3907, 0.0437], ["Sb", 0.3678, 0.1243, 0.0473], ["As", 0.1275, 0.8683, 0.0524], ["Sb", 0.378, 0.6097, 0.042], ["As", 0.6344, 0.3572, 0.0453], ["Sb", 0.8696, 0.1229, 0.0429], ["As", 0.6256, 0.8609, 0.0446], ["Sb", 0.8644, 0.6144, 0.0377], ["Ga", 0.9783, 0.2818, 0.0026], ["Ga", 0.2557, 0.9718, 0.0091], ["Ga", 0.0242, 0.7431, 0.0075], ["Ga", 0.2123, 0.5285, 0.9959], ["Ga", 0.525, 0.2165, 0.0052], ["Ga", 0.7179, 0.0044, 0.0022], ["Ga", 0.5538, 0.6914, 0.0033], ["Ga", 0.7345, 0.4591, 0.9909], ["O", 0.4469, 0.971, 0.4909], ["O", 0.0226, 0.1813, 0.8311], ["O", 0.7392, 0.9389, 0.5629], ["O", 0.0208, 0.8361, 0.9614], ["O", 0.6168, 0.4476, 0.7775], ["O", 0.7393, 0.9813, 0.6393], ["O", 0.5309, 0.0289, 0.6481], ["Ta", 0.7041, 0.5976, 0.5259], ["O", 0.4849, 0.074, 0.7321], ["O", 0.2772, 0.1058, 0.7009], ["Ta", 0.6649, 0.5879, 0.6323], ["O", 0.38, 0.8839, 0.9973], ["O", 0.4591, 0.2599, 0.6795], ["O", 0.1427, 0.8797, 0.7097], ["Ta", 0.8452, 0.3732, 0.9112], ["Ta", 0.6184, 0.2883, 0.5997], ["Si", 0.1955, 0.179, 0.6721], ["O", 0.4569, 0.3246, 0.9755], ["O", 0.1507, 0.8836, 0.8839], ["O", 0.802, 0.9449, 0.9592], ["O", 0.6371, 0.5815, 0.9737], ["O", 0.2643, 0.26, 0.642], ["O", 0.0626, 0.1856, 0.9736], ["O", 0.0126, 0.5128, 0.5941], ["Ta", 0.0199, 0.7824, 0.5016], ["Ta", 0.6134, 0.566, 0.7385], ["O", 0.7811, 0.9446, 0.4822], ["O", 0.0151, 0.6339, 0.5162], ["Ta", 0.006, 0.4717, 0.5357], ["Si", 0.1611, 0.1337, 0.9465], ["O", 0.6051, 0.4762, 0.8602], ["O", 0.0227, 0.6495, 0.6572], ["O", 0.1402, 0.8512, 0.6169], ["O", 0.6109, 0.7225, 0.7492], ["O", 0.1497, 0.0753, 0.763], ["O", 0.9254, 0.0302, 0.8794], ["O", 0.8687, 0.3631, 0.9727], ["O", 0.7331, 0.2366, 0.794], ["Ta", 0.4064, 0.1795, 0.8514], ["Ta", 0.8678, 0.9826, 0.5257], ["O", 0.0063, 0.0251, 0.5719], ["O", 0.1771, 0.8007, 0.4943], ["Ta", 0.7885, 0.1223, 0.7626], ["O", 0.7214, 0.0005, 0.7908], ["O", 0.248, 0.3276, 0.4773], ["O", 0.4549, 0.2857, 0.6008], ["O", 0.8092, 0.7664, 0.7973], ["O", 0.1954, 0.0064, 0.9604], ["O", 0.2719, 0.2137, 0.9478], ["O", 0.1141, 0.8799, 0.805], ["Si", 0.8277, 0.2736, 0.5291], ["O", 0.4551, 0.9277, 0.9218], ["O", 0.2597, 0.9792, 0.5575], ["O", 0.7168, 0.0949, 0.9033], ["O", 0.6637, 0.2245, 0.6477], ["O", 0.7841, 0.579, 0.7517], ["Ta", 0.5951, 0.5546, 0.9112], ["O", 0.5418, 0.6904, 0.8812], ["O", 0.1169, 0.1281, 0.9003], ["O", 0.4984, 0.6391, 0.649], ["O", 0.9992, 0.4299, 0.4814], ["O", 0.5062, 0.0361, 0.8599], ["O", 0.3745, 0.5018, 0.4958], ["Ta", 0.0584, 0.2033, 0.7765], ["O", 0.7313, 0.7219, 0.495], ["O", 0.7026, 0.1279, 0.7167], ["O", 0.7176, 0.7417, 0.6531], ["O", 0.997, 0.4423, 0.6717], ["O", 0.1362, 0.0908, 0.6404], ["O", 0.4965, 0.9016, 0.5733], ["O", 0.939, 0.4953, 0.9052], ["Ta", 0.3864, 0.8963, 0.5327], ["Ta", 0.3586, 0.3458, 0.9329], ["Si", 0.3882, 0.3152, 0.6415], ["O", 0.4502, 0.5662, 0.725], ["O", 0.3565, 0.1836, 0.7937], ["Si", 0.999, 0.1456, 0.8782], ["O", 0.6157, 0.4423, 0.6156], ["O", 0.7281, 0.3119, 0.5609], ["O", 0.5375, 0.2616, 0.8332], ["Ta", 0.5192, 0.8384, 0.8666], ["O", 0.9305, 0.2407, 0.903], ["O", 0.1715, 0.4585, 0.5353], ["Ta", 0.2434, 0.9212, 0.8393], ["O", 0.2911, 0.7742, 0.9359], ["O", 0.1853, 0.556, 0.4644], ["O", 0.5757, 0.8402, 0.8152], ["O", 0.7901, 0.3105, 0.4854], ["O", 0.9351, 0.835, 0.5448], ["O", 0.9547, 0.8588, 0.6674], ["O", 0.2545, 0.6997, 0.6705], ["O", 0.9208, 0.2245, 0.7519], ["O", 0.6989, 0.4198, 0.9329], ["O", 0.7556, 0.6161, 0.8969], ["O", 0.5028, 0.7397, 0.9552], ["Ta", 0.5665, 0.0629, 0.9146], ["Ta", 0.6236, 0.9876, 0.5949], ["O", 0.6123, 0.1405, 0.4667], ["O", 0.6532, 0.6423, 0.5781], ["Ta", 0.1378, 0.9977, 0.5945], ["Si", 0.245, 0.456, 0.4941], ["Ta", 0.7973, 0.865, 0.6695], ["O", 0.3233, 0.9456, 0.7837], ["O", 0.4611, 0.4792, 0.9191], ["Ta", 0.9143, 0.6356, 0.772], ["O", 0.9304, 0.0123, 0.761], ["O", 0.8241, 0.5519, 0.6346], ["Si", 0.9608, 0.5352, 0.6371], ["Ta", 0.9018, 0.645, 0.8808], ["O", 0.1238, 0.3424, 0.7702], ["O", 0.3773, 0.7495, 0.5162], ["O", 0.9811, 0.7696, 0.7491], ["O", 0.0074, 0.9742, 0.4916], ["Ta", 0.3733, 0.5845, 0.6762], ["Ta", 0.1107, 0.7782, 0.6656], ["O", 0.8391, 0.137, 0.532], ["O", 0.6543, 0.8962, 0.8941], ["O", 0.3737, 0.4497, 0.6471], ["O", 0.2259, 0.4922, 0.7041], ["O", 0.9253, 0.6, 0.8273], ["Ta", 0.694, 0.8436, 0.7757], ["O", 0.6052, 0.5133, 0.4952], ["O", 0.7852, 0.36, 0.8585], ["O", 0.1327, 0.6561, 0.9793], ["O", 0.8734, 0.8051, 0.8881], ["O", 0.0586, 0.6716, 0.898], ["O", 0.3308, 0.3001, 0.8748], ["O", 0.9438, 0.3253, 0.5475], ["O", 0.936, 0.8028, 0.4529], ["Ta", 0.8078, 0.9458, 0.9047], ["O", 0.6035, 0.1285, 0.5764], ["Ta", 0.3364, 0.076, 0.7539], ["Ta", 0.6533, 0.3625, 0.8244], ["Ta", 0.5629, 0.1371, 0.685], ["O", 0.656, 0.5252, 0.6887], ["O", 0.7509, 0.8872, 0.7221], ["Ta", 0.1318, 0.7813, 0.9278], ["O", 0.2836, 0.065, 0.8543], ["Si", 0.4041, 0.833, 0.9539], ["O", 0.3602, 0.825, 0.8533], ["O", 0.2515, 0.4468, 0.9517], ["O", 0.0179, 0.5332, 0.7491], ["O", 0.4836, 0.195, 0.9094], ["O", 0.114, 0.2556, 0.7004], ["O", 0.5971, 0.0907, 0.9751], ["Ta", 0.0521, 0.9137, 0.7558], ["O", 0.8347, 0.5226, 0.5353], ["Ta", 0.0971, 0.421, 0.7156]]}, "structure_after_r2scan": {"lattice_angstrom": [[11.814, 0.0, 0.0], [0.0, 11.814, 0.0], [0.0, 0.0, 33.432]], "sites_fractional": [["Ga", 0.0062, 0.9605, 0.4357], ["Ga", 0.2442, 0.2741, 0.4255], ["Ga", 0.0412, 0.5138, 0.4354], ["Ga", 0.2858, 0.6953, 0.4695], ["Ga", 0.5259, 0.0244, 0.4434], ["Ga", 0.7143, 0.2332, 0.444], ["Ga", 0.4976, 0.4897, 0.4563], ["Ga", 0.7811, 0.799, 0.4466], ["As", 0.1218, 0.3854, 0.3855], ["Sb", 0.3715, 0.1184, 0.3972], ["As", 0.1443, 0.8593, 0.3957], ["Sb", 0.3935, 0.6315, 0.4046], ["As", 0.613, 0.3716, 0.4014], ["Sb", 0.878, 0.1231, 0.4032], ["As", 0.6318, 0.8844, 0.4002], ["Sb", 0.8743, 0.6305, 0.4007], ["Ga", 0.0007, 0.2404, 0.352], ["Ga", 0.2338, 0.9959, 0.3523], ["Ga", 0.0097, 0.7509, 0.354], ["Ga", 0.2556, 0.5156, 0.3527], ["Ga", 0.5068, 0.2497, 0.3541], ["Ga", 0.7465, 0.0058, 0.3544], ["Ga", 0.517, 0.7574, 0.3554], ["Ga", 0.7385, 0.498, 0.357], ["As", 0.125, 0.125, 0.3092], ["Sb", 0.375, 0.375, 0.3092], ["As", 0.125, 0.625, 0.3092], ["Sb", 0.375, 0.875, 0.3092], ["As", 0.625, 0.125, 0.3092], ["Sb", 0.875, 0.375, 0.3092], ["As", 0.625, 0.625, 0.3092], ["Sb", 0.875, 0.875, 0.3092], ["Ga", 0.0087, 0.0, 0.265], ["Ga", 0.2413, 0.25, 0.265], ["Ga", 0.0087, 0.5, 0.265], ["Ga", 0.2413, 0.75, 0.265], ["Ga", 0.5087, 0.0, 0.265], ["Ga", 0.7413, 0.25, 0.265], ["Ga", 0.5087, 0.5, 0.265], ["Ga", 0.7413, 0.75, 0.265], ["As", 0.125, 0.375, 0.2209], ["Sb", 0.375, 0.125, 0.2209], ["As", 0.125, 0.875, 0.2209], ["Sb", 0.375, 0.625, 0.2209], ["As", 0.625, 0.375, 0.2209], ["Sb", 0.875, 0.125, 0.2209], ["As", 0.625, 0.875, 0.2209], ["Sb", 0.875, 0.625, 0.2209], ["Ga", 0.0087, 0.25, 0.1767], ["Ga", 0.2413, 0.0, 0.1767], ["Ga", 0.0087, 0.75, 0.1767], ["Ga", 0.2413, 0.5, 0.1767], ["Ga", 0.5087, 0.25, 0.1767], ["Ga", 0.7413, 0.0, 0.1767], ["Ga", 0.5087, 0.75, 0.1767], ["Ga", 0.7413, 0.5, 0.1767], ["As", 0.125, 0.125, 0.1325], ["Sb", 0.375, 0.375, 0.1325], ["As", 0.125, 0.625, 0.1325], ["Sb", 0.375, 0.875, 0.1325], ["As", 0.625, 0.125, 0.1325], ["Sb", 0.875, 0.375, 0.1325], ["As", 0.625, 0.625, 0.1325], ["Sb", 0.875, 0.875, 0.1325], ["Ga", 0.0074, 0.0018, 0.0884], ["Ga", 0.2344, 0.2577, 0.0866], ["Ga", 0.0022, 0.507, 0.0868], ["Ga", 0.2493, 0.7417, 0.0893], ["Ga", 0.5076, 0.9972, 0.0881], ["Ga", 0.7461, 0.2438, 0.0899], ["Ga", 0.5113, 0.4915, 0.0869], ["Ga", 0.7478, 0.7446, 0.0865], ["As", 0.1137, 0.3882, 0.0406], ["Sb", 0.3671, 0.1208, 0.0454], ["As", 0.1297, 0.8709, 0.0497], ["Sb", 0.3729, 0.6102, 0.0414], ["As", 0.6336, 0.3599, 0.0438], ["Sb", 0.8682, 0.1233, 0.0419], ["As", 0.6247, 0.8647, 0.0428], ["Sb", 0.867, 0.6159, 0.0356], ["Ga", 0.9758, 0.2768, 0.9997], ["Ga", 0.2611, 0.9683, 0.0048], ["Ga", 0.0248, 0.7476, 0.0051], ["Ga", 0.2099, 0.5304, 0.9938], ["Ga", 0.5199, 0.2225, 0.0047], ["Ga", 0.7176, 0.0077, 0.0001], ["Ga", 0.5438, 0.701, 0.0044], ["Ga", 0.7328, 0.4675, 0.9899], ["O", 0.4248, 0.9667, 0.4843], ["O", 0.0268, 0.1844, 0.8253], ["O", 0.7202, 0.9532, 0.5516], ["O", 0.0201, 0.8395, 0.958], ["O", 0.6136, 0.4827, 0.7784], ["O", 0.7256, 0.9728, 0.6278], ["O", 0.5245, 0.0368, 0.6413], ["Ta", 0.7038, 0.6081, 0.5242], ["O", 0.4816, 0.0695, 0.7258], ["O", 0.2748, 0.1175, 0.6978], ["Ta", 0.6576, 0.5898, 0.6301], ["O", 0.3778, 0.8705, 0.9911], ["O", 0.4524, 0.2656, 0.6762], ["O", 0.135, 0.8948, 0.7048], ["Ta", 0.8381, 0.3798, 0.9102], ["Ta", 0.6058, 0.2922, 0.5935], ["Si", 0.1865, 0.1877, 0.6707], ["O", 0.453, 0.3254, 0.9723], ["O", 0.1491, 0.8833, 0.8807], ["O", 0.7992, 0.9561, 0.9552], ["O", 0.6316, 0.5907, 0.9762], ["O", 0.2517, 0.2769, 0.6422], ["O", 0.0542, 0.1764, 0.9698], ["O", 0.008, 0.5136, 0.5943], ["Ta", 0.0359, 0.794, 0.5046], ["Ta", 0.6061, 0.5862, 0.7355], ["O", 0.8012, 0.9428, 0.4735], ["O", 0.0375, 0.646, 0.521], ["Ta", 0.0074, 0.4809, 0.5352], ["Si", 0.1577, 0.1327, 0.9432], ["O", 0.5959, 0.4996, 0.8618], ["O", 0.0099, 0.6557, 0.6556], ["O", 0.1266, 0.855, 0.6144], ["O", 0.6058, 0.7439, 0.7428], ["O", 0.1494, 0.0806, 0.7584], ["O", 0.9154, 0.0506, 0.8738], ["O", 0.8652, 0.3568, 0.9687], ["O", 0.7101, 0.2644, 0.7873], ["Ta", 0.4025, 0.1864, 0.8487], ["Ta", 0.8641, 0.9846, 0.5216], ["O", 0.9954, 0.0288, 0.5699], ["O", 0.2016, 0.8157, 0.4976], ["Ta", 0.7754, 0.1542, 0.7584], ["O", 0.7208, 0.0237, 0.7852], ["O", 0.2286, 0.3249, 0.475], ["O", 0.441, 0.2965, 0.5981], ["O", 0.8047, 0.7915, 0.7887], ["O", 0.2013, 0.007, 0.9559], ["O", 0.2633, 0.2201, 0.9451], ["O", 0.1041, 0.8923, 0.8015], ["Si", 0.8258, 0.2788, 0.5253], ["O", 0.4582, 0.9215, 0.9185], ["O", 0.2446, 0.9793, 0.5556], ["O", 0.7103, 0.1118, 0.9019], ["O", 0.653, 0.2277, 0.6402], ["O", 0.7808, 0.6046, 0.7426], ["Ta", 0.5822, 0.5812, 0.9163], ["O", 0.5337, 0.7083, 0.8776], ["O", 0.1138, 0.127, 0.8967], ["O", 0.4899, 0.6483, 0.6454], ["O", 0.9958, 0.4482, 0.4806], ["O", 0.4967, 0.0452, 0.8575], ["O", 0.3797, 0.4777, 0.4932], ["Ta", 0.0512, 0.2073, 0.7701], ["O", 0.7256, 0.7314, 0.4925], ["O", 0.6943, 0.1524, 0.7112], ["O", 0.7132, 0.74, 0.6533], ["O", 0.9875, 0.4464, 0.6715], ["O", 0.1312, 0.0998, 0.6382], ["O", 0.4771, 0.9087, 0.5654], ["O", 0.9181, 0.509, 0.9019], ["Ta", 0.3623, 0.8875, 0.5246], ["Ta", 0.3531, 0.3499, 0.9307], ["Si", 0.3785, 0.3253, 0.6397], ["O", 0.4413, 0.5868, 0.7229], ["O", 0.3606, 0.186, 0.7894], ["Si", 0.0006, 0.158, 0.8732], ["O", 0.6088, 0.4475, 0.6105], ["O", 0.7244, 0.31, 0.5574], ["O", 0.5243, 0.2833, 0.8316], ["Ta", 0.5133, 0.8536, 0.8612], ["O", 0.9423, 0.2649, 0.8945], ["O", 0.1721, 0.4581, 0.534], ["Ta", 0.2341, 0.9288, 0.8359], ["O", 0.2908, 0.7665, 0.9276], ["O", 0.1931, 0.558, 0.4636], ["O", 0.5733, 0.8585, 0.8098], ["O", 0.7859, 0.3177, 0.4819], ["O", 0.9257, 0.8384, 0.542], ["O", 0.9433, 0.8674, 0.664], ["O", 0.2434, 0.7085, 0.6679], ["O", 0.9099, 0.2503, 0.7502], ["O", 0.6958, 0.4415, 0.9324], ["O", 0.741, 0.6427, 0.8985], ["O", 0.4994, 0.7237, 0.9507], ["Ta", 0.5637, 0.0691, 0.9139], ["Ta", 0.603, 0.9931, 0.5857], ["O", 0.6125, 0.1334, 0.4642], ["O", 0.6518, 0.6511, 0.5769], ["Ta", 0.1279, 0.0041, 0.5926], ["Si", 0.2454, 0.4511, 0.4928], ["Ta", 0.7852, 0.8724, 0.6639], ["O", 0.3158, 0.9482, 0.7788], ["O", 0.4574, 0.4899, 0.9195], ["Ta", 0.9058, 0.6533, 0.7681], ["O", 0.9338, 0.039, 0.7544], ["O", 0.8156, 0.5505, 0.6329], ["Si", 0.9527, 0.5384, 0.6367], ["Ta", 0.8848, 0.6603, 0.8783], ["O", 0.1189, 0.3471, 0.7681], ["O", 0.392, 0.7393, 0.5102], ["O", 0.9804, 0.7818, 0.7441], ["O", 0.0174, 0.9753, 0.4918], ["Ta", 0.3658, 0.5979, 0.6739], ["Ta", 0.0977, 0.7861, 0.6634], ["O", 0.8422, 0.1418, 0.5246], ["O", 0.6519, 0.9159, 0.8884], ["O", 0.3695, 0.4596, 0.6468], ["O", 0.2155, 0.4994, 0.7027], ["O", 0.897, 0.6176, 0.8239], ["Ta", 0.6868, 0.8687, 0.7691], ["O", 0.6079, 0.5186, 0.4942], ["O", 0.7659, 0.3608, 0.8584], ["O", 0.1319, 0.6594, 0.9751], ["O", 0.868, 0.8226, 0.8825], ["O", 0.0447, 0.6792, 0.8936], ["O", 0.3246, 0.3053, 0.8728], ["O", 0.9392, 0.3344, 0.5441], ["O", 0.9597, 0.7906, 0.4561], ["Ta", 0.8046, 0.9624, 0.9009], ["O", 0.5801, 0.1366, 0.5689], ["Ta", 0.3348, 0.0787, 0.7502], ["Ta", 0.6375, 0.3902, 0.826], ["Ta", 0.5544, 0.1421, 0.6798], ["O", 0.6402, 0.528, 0.6865], ["O", 0.735, 0.9135, 0.7147], ["Ta", 0.128, 0.7778, 0.925], ["O", 0.2751, 0.0735, 0.8488], ["Si", 0.4019, 0.8224, 0.9474], ["O", 0.3569, 0.8363, 0.8469], ["O", 0.2465, 0.4521, 0.9484], ["O", 0.0098, 0.5436, 0.7484], ["O", 0.4766, 0.198, 0.9067], ["O", 0.1009, 0.2567, 0.7005], ["O", 0.5912, 0.0912, 0.9728], ["Ta", 0.0479, 0.9301, 0.7516], ["O", 0.8394, 0.5404, 0.5327], ["Ta", 0.0875, 0.4299, 0.7158]]}, "definitions": "The barrier for holes is the channel's valence edge less the insulator's, and that for electrons is the insulator's conduction edge less the channel's. By our own rule, the glass's valence edge passes over one filled level for every 20 anions, which in oxides usually puts it 0.2 to 0.7 eV under the highest, and with nitrogen can put it further. Its conduction edge passes over up to as many empty levels that are spread over fewer than ten atoms.", "run_times": ["r²SCAN and HSE06 on the channel's crystal in our DFT code (8 atoms): 91 s on 16 vCPUs (AMD EPYC).", "melt, quench and vibrations of the glass with PET-MAD, 6 runs (102 atoms): 1,055 to 2,287 s each on 4 vCPUs (AMD EPYC, Intel Xeon).", "r²SCAN relaxation of the glass in our DFT code, 6 runs (102 atoms): 179 to 364 s each on 16 vCPUs (AMD EPYC, Intel Xeon).", "levels of the glass in our DFT code, once with HSE06 and twice with dielectric-dependent PBE0, 6 runs (102 atoms): 189 to 661 s each on 16 vCPUs (AMD EPYC, Intel Xeon).", "melt and quench of the insulator on the channel with PET-MAD, 10 runs (236 atoms): 556 to 1,255 s each on 16 vCPUs (AMD EPYC, Intel Xeon).", "r²SCAN relaxation of the stack in our DFT code, 10 runs (236 atoms): 206 to 521 s each on 16 vCPUs (AMD EPYC, Intel Xeon)."]}